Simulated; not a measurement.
{"step": "CCHC(C)CHO* → CCHC(C)CO* + H*", "face": "Ru(10-11)", "about": "Part of a network of reactions for the thermal atomic layer deposition of Ru on itself. The slab was cut from the crystal at rev-vdW-DF2's lattice (a = 2.711, c = 4.276 Å), and is 6.5 Å thick, with its lowest 50% of atoms held. In rev-vdW-DF2 its surface energy is 10% above that of the lowest face that was tried, (0001). In rev-vdW-DF2's tests of this slab with Cl, CO and an adatom, a finer k-mesh than the energies' moved an energy of adsorption by up to 0.02 eV (1.0%), a wider cell (where the site was the same) by 0.008 eV (0.4%), and more held layers by 0.09 eV (4.8%), where the percentages are of those energies' mean size.", "method": "Plane-wave PAW DFT in our DFT code. rev-vdW-DF2 made the structures and vibrations, from starts that learned potentials proposed, and r²SCAN+rVV10, optB88-vdW and RPBE are single points on those structures. optB88-vdW is close kin to rev-vdW-DF2, so their agreement shows little, and RPBE has no dispersion, so it binds large fragments too weakly. A star marks what is adsorbed. Each fragment is alone in its cell on a clean face, where a film that grows is crowded and rough. Energies are electronic, with no zero-point energy unless they say so. The slab is Ru56, with its lowest 28 atoms held, in a cell of 0.93 nm² by 22.5 Å, with a dipole correction. Its k-mesh is 2×2 shifted for structures and 3×3 for energies, which are extrapolated from a Gaussian smearing of 0.2 eV. Each energy had a search for lower electronic states. rev-vdW-DF2's also tested for a magnet, and the other methods have spin only where it found one. Wavenumbers are with the slab held still, so by the reduced mass the stretch of a bond to one of its atoms is too low, by up to about half where that atom is much the lighter. Reactants and products are each at their lowest found, and apart, from runs that aren't among those timed here. Atoms count as bonded within 1.22 times the sum of their covalent radii plus 0.1 Å, and hollows of different stacking aren't told apart.", "search": "The learned potential PET-MAD began 18 scans and 40 guesses with the bonds half made, and refined the lowest, which it also tried at 24 other places. Another learned potential climbed from 32 copies of the lowest tops. DFT tried 3 of the lowest paths, and a lower one may exist. Moves between sites and conformers are taken to be faster than the step. One calculator jumped between all these structures, which is the likely cause of any warning on its trajectory's energy.", "known_errors": ["Against 15 barriers of small molecules on Ru, Rh, Ir and NiAl, derived from measurements (three are those of functionals that match molecular beams, one of them RPBE), the mean absolute error was 0.41 eV (46% of the mean size) in rev-vdW-DF2, 0.50 (55%) in r²SCAN+rVV10, 0.35 (39%) in optB88-vdW and 0.16 (18%) in RPBE. On average rev-vdW-DF2 put the 7 from the gas 0.56 eV (77%) too low, the 5 splittings on the surface 0.29 eV (31%) too low and the 3 recombinations 0.28 eV (22%) too high. In rev-vdW-DF2, 29 differences between them of over 0.2 eV (0.87 on average) were 58% off, and 86% had the right sign. So rev-vdW-DF2 missed our pass mark (0.2 eV and 25%, with differences under 50% off and 85% right in sign). RPBE met it. Trends between faces are barely tested. No measured case had a halogen, a precursor or a large ligand, or was on Mo or a silicide.", "A random 162 steps were searched again on PET-MAD alone, about three times as hard and from another seed. In rev-vdW-DF2 its top was over 0.1 eV lower (about 14% of a typical barrier) in 24, and that much higher in 11. Only 10 of the lower ones were converged saddles that lead to the products, and those were at most 0.5 eV lower.", "As a test of the program alone, VASP made r²SCAN+rVV10 single points on the same structures for 1099 steps of smaller fragments without spin. Its barriers differed from our DFT code's by a mean 0.004 eV (0.6% of their mean size), and by at most 0.03."], "outcome": "The top is a saddle that was converged on DFT's forces, with a negative curvature along its mode. DFT relaxations from its two sides gave the structures before and after it. Those could stop at 0.05 eV/Å, so either may be a shelf and no true minimum.", "top_above_the_reactants_eV": {"rev-vdW-DF2": 0.78, "r²SCAN+rVV10": 0.79, "optB88-vdW": 0.91, "RPBE": 0.93, "range": "0.15 eV, 18% of their mean size (0.13 eV without RPBE)"}, "reaction_energy_eV": {"rev-vdW-DF2": 0.07, "r²SCAN+rVV10": 0.04, "optB88-vdW": 0.19, "RPBE": 0.06, "range": "0.15 eV, of values near zero (0.15 eV without RPBE)", "signs": "agree"}, "rates": {"about": "By transition-state theory, at kT/h over the highest in free energy of the top and the two sides, with no tunnelling, diffusion or count of equivalent paths. Where two fragments meet, a constant is per site, and is to be multiplied by both coverages. The adsorbate's atoms vibrate harmonically on a rigid slab, with imaginary modes and those under 50 cm⁻¹ raised to that, which understates the entropy of what is loosely bound.", "°C": [200, 300, 400], "forward": {"rev-vdW-DF2_zero_point_change_to_the_top_eV": -0.21, "rev-vdW-DF2_prefactor_over_the_top_at_300_°C_per_s": "8.0e+12", "log10_rate_constant_per_s": {"rev-vdW-DF2": [6.7, 7.9, 8.7], "r²SCAN+rVV10": [6.6, 7.8, 8.6], "optB88-vdW": [5.3, 6.7, 7.7], "RPBE": [5.1, 6.5, 7.6], "range": [1.6, 1.4, 1.1], "range_without_RPBE": [1.4, 1.2, 1.0]}}, "backward": {"rev-vdW-DF2_zero_point_change_to_the_top_eV": -0.04, "rev-vdW-DF2_prefactor_over_the_top_at_300_°C_per_s": "3.8e+12", "log10_rate_constant_per_s": {"rev-vdW-DF2": [5.5, 6.7, 7.6], "r²SCAN+rVV10": [5.1, 6.4, 7.4], "optB88-vdW": [5.3, 6.6, 7.6], "RPBE": [3.7, 5.3, 6.4], "range": [1.8, 1.4, 1.2], "range_without_RPBE": [0.4, 0.3, 0.2]}}}, "in_rev-vdW-DF2": {"apart": {"CCHC(C)CHO*": "C to 3 Ru; C to 1 Ru (×2); C to 4 Ru; O to 1 Ru", "CCHC(C)CO*": "C to 4 Ru (×2); C to 1 Ru (×3)", "H*": "H to 3 Ru"}, "along_the_path": {"before": {"eV_against_the_top_on_the_structures_mesh": -0.31, "parting_C6–H7_Å": 1.16, "bonded": "C to 4 Ru (×2); C to 1 Ru (×2); C to 2 Ru; O to 1 Ru"}, "top": {"eV_against_the_top_on_the_structures_mesh": 0.0, "parting_C6–H7_Å": 1.6, "bonded": "C to 4 Ru (×2); C to 1 Ru (×2); C to 2 Ru; H to 1 Ru; O to 1 Ru"}, "after": {"eV_against_the_top_on_the_structures_mesh": -0.59, "parting_C6–H7_Å": 2.88, "bonded": "C to 4 Ru (×2); C to 1 Ru (×2); C to 2 Ru; H to 2 Ru; O to 1 Ru"}}, "at_the_top": {"bonds_to_the_slab_Å": {"C1–Ru(s)": [2.03, 2.06, 2.22, 2.43], "C2–Ru(s)": [2.27], "C4–Ru(s)": [2.18], "C5–Ru(s)": [2.02, 2.13, 2.27, 2.32], "C6–Ru(s)": [2.18, 2.23], "H7–Ru(s)": [1.7], "O8–Ru(s)": [2.15]}, "own_bonds_Å": {"C1–C2": 1.42, "C2–H3": 1.09, "C2–C4": 1.51, "C4–C5": 1.45, "C4–C6": 1.48, "C6–O8": 1.29}, "bader_charge_e": -1.6, "bader_charges_e": {"C1": -0.51, "C2": -0.07, "H3": 0.09, "C4": -0.04, "C5": -0.52, "C6": 0.55, "H7": -0.06, "O8": -1.04}, "work_function_eV": {"clean": 5.2, "with_it": 5.14}, "d_band_centre_of_the_bonded_atoms_when_clean_eV": -1.38, "largest_move_of_a_slab_atom_Å": 0.15, "wavenumbers_cm-1": "798i 181 208 240 297 309 351 357 390 472 484 510 533 626 676 729 810 1100 1132 1179 1269 1285 1686 3046", "structure_Å": "C1 0.00 0.00 0.96; C2 -0.11 -0.99 1.97; H3 -0.70 -0.90 2.89; C4 0.87 -2.12 1.73; C5 0.22 -3.13 0.93; C6 2.33 -1.90 1.60; H7 3.03 -3.34 1.70; O8 2.94 -0.86 2.05; Ru(s) 1.28 1.12 -0.21; Ru(s) 1.29 -1.60 -0.34; Ru(s) -1.37 1.18 0.04; Ru(s) -1.32 -1.59 0.15; Ru(s) 1.28 -4.37 -0.27; Ru(s) -1.34 -4.32 0.09; Ru(s) 3.52 -2.97 0.12; Ru(s) 3.59 -0.22 0.11"}}, "run_times": ["a search for a fragment's poses with the learned potential PET-MAD (64 atoms): 626 s on 16 vCPUs (Intel Xeon).", "a search for a step's saddles with the learned potential PET-MAD (64 atoms): 434 s on 16 vCPUs (AMD EPYC).", "rev-vdW-DF2 search for a saddle and its ends in our DFT code, with the learned potential PET-MAD choosing the steps (64 atoms): 457 s on 16 vCPUs (AMD EPYC).", "rev-vdW-DF2 relaxation of a slab in our DFT code (56 atoms): 27 s on 16 vCPUs (AMD EPYC).", "rev-vdW-DF2 single point on a slab in our DFT code, with a search for lower electronic states, 3 runs (56 to 64 atoms): 19 to 752 s each on 16 vCPUs (AMD EPYC, Intel Xeon).", "r²SCAN+rVV10 single point on a slab in our DFT code, with a search for lower electronic states, 2 runs (56 to 64 atoms): 134 to 297 s each on 16 vCPUs (AMD EPYC, Intel Xeon).", "optB88-vdW single point on a slab in our DFT code, with a search for lower electronic states, 2 runs (56 to 64 atoms): 45 to 57 s each on 16 vCPUs (AMD EPYC).", "RPBE single point on a slab in our DFT code, with a search for lower electronic states, 2 runs (56 to 64 atoms): 63 to 65 s each on 16 vCPUs (Intel Xeon).", "searches for saddles and their ends with a learned potential, and not DFT (64 atoms): 7 s on one shared H100.", "rev-vdW-DF2 force constants of an adsorbate by finite differences in our DFT code, 2 runs (64 atoms): 316 to 621 s each on 16 vCPUs (AMD EPYC)."]}